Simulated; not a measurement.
{"formula": "Cr3MoSe8", "space_group": "Pm", "property": "lattice thermal conductivity", "of": {"temperature_K": 300}, "method": {"name": "the phonons' Boltzmann equation with three-phonon, four-phonon and isotope scattering but none by electrons or spins, and wave-like tunnelling between branches, on forces from r²SCAN+rVV10", "program": "The DFT code, phono3py 4.13 and FourPhonon 1.3, with our own scripts for the force constants", "known_error": "In our test on six metals, against the lattice's part in published calculations that have the electrons' scattering, three came within 15% and three were about 2 to 4 times too high, and four carbides and nitrides that we checked for their high values were 4 to 9 times too high."}, "notes": ["Cr and Mo are ordered here on sites with like surroundings, over which a real sample may mix them at random. The conductivity is the ordered model's. Scattering by disorder is left out, so the disordered alloy's may be several times lower, above all where it mixes unlike masses.", "The conductivity is a mean over directions, for the perfect lattice as it is at 0 K, whether or not that survives to this temperature.", "The force constants were fitted to the forces in 70 randomly displaced supercells, without the long-range forces of Born charges, which need a gap.", "Across weak bonds the value is the least sure: in three layered crystals, other random supercells moved it by 11 to 24%, and the ratio of the best direction to the worst by up to 37%.", "The strongest bonds set the cubic forces' share, which says little of a loosely held atom.", "The carriers' medians are weighted by the heat that each mode carries, and that of the free path needn't be the product of the other two. These medians follow whichever modes still carry the heat, so more scattering can raise them.", "The carriers' speed along a direction is only its part that way, and the figures that name no direction are of the mean.", "Branches are counted from the lowest at each wavevector.", "The phonons' mesh has 765 wavevectors, and a listed mode's share of the heat is that of all its equivalent wavevectors together. The modes nearest Γ also stand for the longer waves that the mesh misses, so their shares, and those of the lowest frequencies, depend on the mesh.", "Tunnelling between branches is in the conductivity, and is left out of the shares of the heat and of the medians.", "The grains' walls are taken to scatter every phonon. The values by axis within one grain include tunnelling.", "An element's sites are numbered in the order in which the structure lists them.", "The heat capacity and the diffusivity too are the vibrations' alone.", "The supercells' electrons are smeared by 0.2 eV, which weakens any anomaly that comes from the Fermi surface.", "Wavevectors q are in the reciprocal axes of the conventional cell.", "The remaining notes are on the crystal's structure and ground state.", "r²SCAN+rVV10 can give a metal moments that are too large, or that the real one lacks, and can choose the wrong order."], "caution": "Some of these results are doubtful; see the notes after them.", "values": {"conductivity_W_per_m_K": 22, "conductivity_by_axis_W_per_m_K": {"a": 29, "b": 35, "c": 2.0}, "principal_conductivities_W_per_m_K": [1.4, 29, 35], "isotopically_pure_conductivity_W_per_m_K": 23, "conductivity_in_100_nm_grains_W_per_m_K": 11, "conductivity_by_axis_within_one_100_nm_grain_W_per_m_K": {"a": 14, "b": 18, "c": 0.85}, "frequency_below_which_heat_is_carried_in_100_nm_grains_cm-1": {"50%": 75, "90%": 120}, "percent_of_heat_by_the_lowest_three_branches_in_100_nm_grains": 43, "lattice_thermal_diffusivity_mm2_per_s": 12, "isochoric_heat_capacity_MJ_per_m3_K": 1.89, "heat_carriers": {"median_free_path_nm": 96, "median_speed_km_per_s": 2.6, "median_lifetime_ps": 29, "percent_of_heat_capacity_that_carries_half_the_heat": 3.4}, "heat_carriers_along_the_best_direction": {"median_speed_km_per_s": 2.3, "median_lifetime_ps": 27, "percent_of_heat_capacity_that_carries_half_the_heat": 2.5}, "heat_carriers_along_the_worst_direction": {"median_speed_km_per_s": 1.3, "median_lifetime_ps": 68, "percent_of_heat_capacity_that_carries_half_the_heat": 0.09}, "frequency_below_which_heat_is_carried_cm-1": {"50%": 64, "90%": 111}, "percent_of_heat_by_frequency_cm-1": {"0 to 20": 5, "20 to 40": 19, "40 to 60": 20, "60 to 80": 22, "80 to 100": 18, "100 to 120": 9, "120 to 140": 3, "over 140": 3}, "percent_of_heat_by_branch": {"1": 16, "2": 16, "3": 13, "4": 15, "5": 17, "6": 11, "7 to 36": 12}, "modes_that_carry_the_most_heat": [{"branch": 4, "at": "q = (0, 1/17, 1/5)", "equivalent_wavevectors": 4, "frequency_cm-1": 29, "speed_km_per_s": 4.0, "lifetime_ps": 120, "percent_of_heat": 1.5}, {"branch": 3, "at": "q = (0, 1/17, 0)", "equivalent_wavevectors": 2, "frequency_cm-1": 28, "speed_km_per_s": 4.5, "lifetime_ps": 160, "percent_of_heat": 1.4}, {"branch": 4, "at": "q = (1/9, 0, 0)", "equivalent_wavevectors": 2, "frequency_cm-1": 30, "speed_km_per_s": 4.6, "lifetime_ps": 130, "percent_of_heat": 1.4}, {"branch": 4, "at": "q = (1/9, 0, −1/5)", "equivalent_wavevectors": 2, "frequency_cm-1": 30, "speed_km_per_s": 4.4, "lifetime_ps": 120, "percent_of_heat": 1.1}, {"branch": 2, "at": "q = (1/9, 0, 0)", "equivalent_wavevectors": 2, "frequency_cm-1": 17, "speed_km_per_s": 2.6, "lifetime_ps": 230, "percent_of_heat": 0.8}, {"branch": 2, "at": "q = (0, 1/17, 0)", "equivalent_wavevectors": 2, "frequency_cm-1": 15, "speed_km_per_s": 2.6, "lifetime_ps": 220, "percent_of_heat": 0.7}, {"branch": 2, "at": "q = (1/9, 1/17, 0)", "equivalent_wavevectors": 4, "frequency_cm-1": 25, "speed_km_per_s": 2.8, "lifetime_ps": 100, "percent_of_heat": 0.7}, {"branch": 4, "at": "q = (1/9, 1/17, 0)", "equivalent_wavevectors": 4, "frequency_cm-1": 39, "speed_km_per_s": 3.6, "lifetime_ps": 63, "percent_of_heat": 0.7}], "heat_capacity_weighted_anharmonic_linewidth_percent_of_frequency": 0.62, "cubic_forces_at_classical_thermal_displacements_percent_of_harmonic": 15, "four_phonon_percent_of_heat_carrying_phonons_scattering": 7, "tunnelling_percent_of_conductivity": 1}, "structure": {"cell": {"a": 5.705, "b": 3.318, "c": 12.985, "beta": 98.38}, "sites": [["Cr", "1a", 0, 0, 0], ["Cr", "1a", 0.5044, 0, 0.5003], ["Cr", "1b", 0.5001, 0.5, 0.0004], ["Mo", "1b", 0.9982, 0.5, 0.5002], ["Se", "1a", 0.1307, 0, 0.3745], ["Se", "1a", 0.2142, 0, 0.6262], ["Se", "1a", 0.6256, 0, 0.8785], ["Se", "1a", 0.7067, 0, 0.1226], ["Se", "1b", 0.1255, 0.5, 0.878], ["Se", "1b", 0.2059, 0.5, 0.122], ["Se", "1b", 0.6175, 0.5, 0.3761], ["Se", "1b", 0.7, 0.5, 0.6246]], "relaxed_in": "r²SCAN+rVV10", "starting_structure": "a guess, made by putting other elements into another crystal's structure, and relaxing or resizing it with learned potentials"}, "ground_state": {"method": "r²SCAN+rVV10", "program": "dft", "energy_above_hull_meV_per_atom": 129, "magnetic_order": "antiferromagnetic"}, "notes_on_the_results": {"notes": ["The direction of the lowest principal value lies along the normal to a and b.", "The forces are those of the antiferromagnetic state that was calculated, at 0 K. Its spins then have less symmetry than the crystal, so the fit averages the force constants over their domains, and misses the harmonic forces by 3.3%. Heat that the spins carry is left out, and so is their scattering of phonons. That scattering would lower the lattice's part, above all where the spins are disordered.", "In r²SCAN+rVV10 the crystal has no gap, or one of under 0.1 eV. Heat that electrons carry, which is most of a good metal's, is left out, and so is their scattering of phonons. In our test, InAs, InSb and black phosphorus, whose calculated gaps are under 0.1 eV, came within 13% of their measured conductivities. Cu, TiC and θ-TaN came within 15% of the lattice's part in published calculations that have that scattering, but W was 4 times as high. Al was about 2 to 3.5 times as high as published even without it. TiN, HfN, TaC and NbC, which were checked for their high values, were 4 to 9 times as high as published lattice parts.", "The conductivity would be 9% higher without four-phonon scattering, and 16% lower in the relaxation-time approximation.", "Our own correction for the longest sound waves, which phono3py's mesh samples poorly, gives 6% of the conductivity.", "By the fitted force constants, the lowest optical mode at Γ is 23 cm⁻¹, with 72% of its kinetic energy on Se and 18% on Cr; and the lowest mode of the waves that double the cell, at q = (0, 0, 1/2), is 15 cm⁻¹, moving the atoms mostly along b, with 71% of its kinetic energy on Se (11% on Se2 and 11% on Se8), 16% on Cr and 13% on Mo. Under 40 cm⁻¹ the fit can be off by tens of cm⁻¹, and can hide a weak instability. A mode can be low because its atoms are heavy, so these shares needn't show which atom is held most loosely.", "A separate calculation of its harmonic spectrum, by frozen waves, found no imaginary mode at its own wavevectors.", "The remaining notes are on the crystal's structure and ground state.", "The crystal's relaxation moved far from the starting structure.", "Another structure of this formula, one built by analogy in space group P-6m2, lies 5 meV per atom below the crystal.", "The ground state's bands, in r²SCAN+rVV10, touch or overlap only slightly, and that functional can close a real gap."]}, "run_times": {"this_property": ["Drawing of randomly displaced supercells: 3 s on 4 vCPUs (AMD EPYC).", "r²SCAN+rVV10 single point, 72 runs (spin-polarised): from 59 s (72 atoms, 12 k-points) to 13 min (120 atoms, 12 k-points) on 16 vCPUs, summing to 5.2 h.", "r²SCAN+rVV10 single point, 2 runs (120 atoms, 36 k-points, spin-polarised): 7.3 to 14 min each on 32 vCPUs.", "phono3py and FourPhonon, phonon Boltzmann transport with three-phonon scattering and randomly sampled four-phonon processes, after a fit of force constants to given forces (12 atoms, 765 three-phonon q-points): 8.6 min on 16 vCPUs (AMD EPYC).", "Together these used 97 vCPU-hours."]}}